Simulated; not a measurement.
{"formula": "Ti2SbS", "space_group": "R3m", "property": "optical response and colour of a metal", "method": {"name": "r²SCAN", "program": "dft", "known_error": "In our tests on 21 metals, its reflectance near 633 nm missed the measured one by 4 percentage points in the median, but by 19 to 28 in copper, TiN and AuAl₂, and in an earlier test by 38 in VN."}, "notes": ["The spectrum is that of independent particles, without local fields or spin–orbit coupling. The free electrons' damping isn't calculated, but taken as 0.1 eV. The transitions between bands are smeared by 0.1 eV, and their lifetimes, which would smooth peaks and dips, are left out.", "A reflectance is a flat surface's at normal incidence, and the colour is that of its mirror reflection in daylight. They and ε are means over polarisations. The film is free-standing and has that mean ε, and the sunlight is AM1.5G. The sphere is far smaller than the wavelength, and a value for a range is a mean over photon energy.", "The lowest plasmon is taken as the first energy at which ε₁ rises through zero with an ε₂ under 2, or under 5 if that zero is sharp. The strongest peak of energy loss can lie far higher. Over 8 eV ε₁ often grazes zero, so the plasmon can be many eV wide, and another zero could have counted. Its energy hasn't been tested against measurement."], "structure": {"cell": {"a": 3.568, "c": 19.339}, "sites": [["Ti", "3a", 0, 0, 0], ["Ti", "3a", 0, 0, 0.2025], ["Sb", "3a", 0, 0, 0.4333], ["S", "3a", 0, 0, 0.6021]], "relaxed_in": "r²SCAN", "starting_structure": "a calculated one from the Alexandria database"}, "values": {"unscreened_plasma_energy_of_free_electrons_eV": 4.04, "polarisation_of_plasmon_and_onset": "none, as they are those of the mean ε", "lowest_plasmon_eV": 19.54, "interband_onset_eV": null, "reflectance_percent": {"450 nm": 51, "550 nm": 51, "633 nm": 54, "650 nm": 55}, "permittivity_at_633_nm": {"ε1": 0.59, "ε2": 22}, "interband_ε2": {"0.5 eV": 33, "0.75 eV": 25, "1 eV": 31, "1.25 eV": 27, "1.5 eV": 25, "2 eV": 21, "3 eV": 15, "5 eV": 7.4}, "colour_CIELAB": {"L*": 77, "a*": 2, "b*": 1, "C*": 2}, "sunlight_absorbed_by_an_opaque_piece_percent": 45, "daylight_through_a_10_nm_film_percent": 24, "width_of_hyperbolic_range_eV": 0.0, "absorption_of_a_small_sphere_in_water_um2_per_um3": {"400 to 700 nm": 14, "700 to 1350 nm": 4.7}, "mean_interband_ε2_from_800_to_2500_nm": 28}, "ground_state": {"method": "r²SCAN", "program": "dft", "energy_above_hull_meV_per_atom": 112, "magnetic_order": "none"}, "notes_on_the_results": {"notes": ["The free electrons' plasma energy is 4.04 eV (4.0 across c and 4.1 along c). The mean ε₁ first rises through zero at 0.71 eV, but with an ε₂ of 28 that is too damped to count as a plasmon. The lowest zero that is sharp, or has little loss, is the plasmon at 19.54 eV. By axis, the lowest plasmons are: none under 8 eV (a zero at 0.75 eV is too damped) across c and 7.11 eV (a zero at 0.62 eV is too damped) along c.", "Up to 8 eV, the mean ε₂ of the transitions between bands has a local peak of 32 at 1.0 eV. It is already over 1 at 0.3 eV, the lowest energy that is looked at, so no onset is given. A clear window, in which it stays under 1 just above the plasmon, is looked for only where the plasmon lies under 5 eV.", "At 633 nm, by axis, ε is 1.0 + 24i across c and −0.27 + 17i along c. Depending on the polarisation, it reflects 56% across c and 52% along c, a contrast of 4 points.", "The absorption of a small sphere of it in water has no strong, clear peak between 0.5 and 5 eV, but rises to 71 μm² per μm³ by 5 eV. The sphere's plasmon needs ε₁ near −3.5 and a small ε₂.", "From 1.11 eV to 1.97 eV, ε₁ is negative for one polarisation and positive for another, and that is the widest of several such stretches. But to count as hyperbolic it has to be larger in size than ε₂ in both, and no such range is 0.05 eV wide. Within that stretch it comes nearest at 1.68 eV, where ε is 8.2 + 26i across c and −4.5 + 23i along c."]}, "run_times": {"this_property": ["r²SCAN single point with independent-particle optics (4 atoms, 864 k-points, 56 bands, k·p interpolation between the k-points): 37 s on 4 vCPUs (AMD EPYC)."]}}